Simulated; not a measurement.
{"formula": "TlNbWO6", "space_group": "Imma", "property": "band gap", "method": {"name": "HSE06, without phonons or spin–orbit coupling, but for the values that name the coupling", "program": "dft"}, "notes": ["HSE06's band edges were sought on its k-mesh, at points where the ground state's bands lie at or near their edges, and where its own levels pointed to a narrower gap. So a place that symmetry doesn't fix is usually taken from those bands, and is only rough.", "The change that spin–orbit coupling makes to the gap is from HSE06 made self-consistent with it.", "Coordinates of k are in the reciprocal axes of the conventional cell."], "caution": "The crystal's structure or ground state is in some doubt; see the notes after the results.", "values": {"band_gap_eV": 4.16, "gap_type": "indirect", "valence_top_at": "near k = (0, 0.69, 0)", "conduction_bottom_at": "Γ", "least_direct_gap_eV": 4.3, "least_direct_gap_at": "near k = (0.72, 0, 0)", "band_gap_with_spin_orbit_eV": 4.04, "least_direct_gap_with_spin_orbit_eV": 4.25}, "structure": {"cell": {"a": 7.285, "b": 7.351, "c": 10.395}, "sites": [["Tl", "4e", 0, 0.25, 0.6651], ["Nb", "4a", 0, 0, 0], ["W", "4c", 0.25, 0.25, 0.25], ["O", "4e", 0, 0.25, 0.3071], ["O", "4e", 0, 0.25, 0.9333], ["O", "16j", 0.1892, 0.067, 0.1282]], "relaxed_in": "r²SCAN", "starting_structure": "a calculated one from the Materials Project"}, "ground_state": {"method": "r²SCAN", "program": "dft", "energy_above_hull_meV_per_atom": 24, "band_gap_eV": 3.22, "band_gap_with_spin_orbit_eV": 3.1, "magnetic_order": "none"}, "notes_on_the_results": {"notes": ["The remaining notes are on the crystal's structure and ground state.", "The crystal's relaxation moved far from the starting structure.", "The crystal lies 24 meV per atom above another structure of this formula, one from our own calculations in space group Ima2."], "on_the_method": {"known_error": "In our tests on 35 oxides of early transition metals to which it gave over 4 eV, HSE06's gap was always wider than the measured one, mostly an edge of absorption, by 1.0 eV on average."}}, "run_times": {"this_property": ["HSE06 single point with band energies, 2 runs (18 atoms): 20 s (3×3×3 k-mesh, bands at 11 k-points) and 22 s (16 k-points, bands at 2 k-points) on 16 vCPUs (Intel Xeon).", "HSE06+SOC single point with band energies (18 atoms, 16 k-points, bands at 2 k-points): 91 s on 16 vCPUs (AMD EPYC).", "Together these used 35 vCPU-minutes."]}}